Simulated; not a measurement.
{"title": "A matched pair for the selective deposition of Ru: Ru(tmm)(CO)₃, with Si(nPr)(OMe)₃ as the inhibitor, on Ru(0001) and on hydroxylated Si₃N₄", "precursor": "Ru(tmm)(CO)₃ [tricarbonyl(trimethylenemethane)ruthenium]", "inhibitor": "Si(nPr)(OMe)₃ [trimethoxy(propyl)silane]", "co-reactant": "H₂ [hydrogen]", "series": ["Selective deposition: Ru(tmm)(CO)₃ [tricarbonyl(trimethylenemethane)ruthenium], after each inhibitor, on two surfaces. The first is bare Ru(0001), and the second is β-Si₃N₄(0001) with 6.0 OH and 6.0 NH per nm²", "Selective deposition: Ru(tmm)(CO)₃ [tricarbonyl(trimethylenemethane)ruthenium], after Si(nPr)(OMe)₃ [trimethoxy(propyl)silane], on two surfaces. The first is bare Ru(0001), and the second is each member in turn"], "method": "Plane-wave PAW DFT, on periodic slabs. Learned potentials quenched any glass and proposed the poses and paths, and r²SCAN+rVV10 refined the lowest, so it gives the structures, bond lengths and charges. The other functionals' energies are single points on those structures, with hybrids only where the slab has a gap. A lower pose or path may exist, and only a few sorts of first reaction were searched. On a layer those were up to three sorts at what is left of the surface, and one attack on the inhibitor.", "known_errors": "Such calculations failed our test of whether they predict a measured selectivity. A kinetic rule, which we fixed beforehand, turned their energies into a call of growth on one surface, on the other, or with no selectivity. It was right for 22 of 50 published cases (44%), where always saying “no selectivity” is right for 25. Of the 25 selective cases it got 6 and had 3 backwards, and it called 9 of the other 25 selective. Where all the functionals agreed it was right for 19 of 38. On 24 further cases it got 11, as does that same guess. This tests the slabs, the energies and that rule together, and says nothing of any one energy's accuracy. The simpler comparisons of rates that are given here weren't tested themselves, and neither they nor the methods' agreement should be read as a forecast of whether or where a film grows. Each surface is one small, ideal patch, which is taken to stay as it is. A rate is that of the most reactive site that was found, however scarce, so a face with few such sites can seem as reactive as one with many. Steps, grain boundaries, dirt, later reactions, the precursor's decomposition in the gas and the growth of nuclei are left out, so a ratio of first steps' rates isn't a film's selectivity. This method's transition states missed our check against measurements: r²SCAN+rVV10 put 18 of 19, mostly of small molecules on silicon and metals, lower against the gas than experiments do, and was off by 0.38 eV on average (76% of their mean size, or 3.7 decades in a rate at 250 °C), and rev-vdW-DF2 by 0.30 eV (59%). A second check judged r²SCAN+rVV10's mean errors by pass marks that we fixed beforehand. Its measurements are mostly of small molecules, and its desorptions mostly of weakly bound ones, near 200 K. The 55 free-energy barriers to desorption from metals were 22% off, mostly too high, which passes, but is no better than guessing one value for all (rev-vdW-DF2 was 30% off, mostly too low, and misses). Without Au and Ag r²SCAN+rVV10's error is 32%, which would miss. The 31 on bare oxides and graphite were 18% off, which passes (rev-vdW-DF2 was 29% off, and misses). The 20 prefactors of desorption were 1.5 decades off, mostly too high, which only just passes, but is no better than guessing one value for all. The 16 free-energy barriers to a first reaction on metals were 26% off, mostly too low, which misses (rev-vdW-DF2 was 26% off, mostly too low, and misses). The 14 free-energy barriers to a layer's decomposition on metals were 51% off, mostly too high, which misses, and is no better than guessing one value for all (rev-vdW-DF2 was 50% off, and misses). The worst was four times too high, in a perfect layer that left its fragments no free site, and 3 more layers gave no value. The 10 chances that a precursor reacts at a collision were 4.2 decades off, too high in 8, which misses, and is no better than guessing one value for all (rev-vdW-DF2 was 4.0 decades off, too high in 8, and misses). About half of those references are our estimates from the dose that saturates a face, whereas the calculation is for its best site. The 12 chances that H₂ or CH₄ reacts at a collision with a metal were 1.6 decades off, too high in 12, which passes (rev-vdW-DF2 was 1.0 decades off, too high in 10, and passes). The 43 full layers' densities were 27% off, which misses. On metals the outcome was right for 42 of 43 molecules that react on heating, and 18 of 27 that leave whole, which misses. Another 5 of its slowest cases hadn't ended. No rate was checked for a precursor of Mo, Ru or Hf, on a native oxide, or for any precursor on a layer. The hydroxylated Si₃N₄ slab isn't in its lowest form. The values here count from the slab as it was prepared, unless they say otherwise.", "definitions": "Energies are electronic ones, in eV, with no zero-point term. A binding energy, a top and a reaction energy count from the surface and the molecule apart, and are negative where they lie lower. A reaction's top is its highest saddle, or what stands in for one, and its products may lie higher still. Its barrier is that top above the whole molecule's bound state, as it's given. No barrier was searched between that state and the gas or a path's start, so the desorption barrier is taken as the binding's size. A reaction's values are those of the site where its path was followed, and its product may lie lower at another. A table of the fastest reaction's rates takes each method's own fastest at each temperature. But on a layer each reaction's way in from the gas was followed too, and gives the top where it's the harder step. A layer's loss counts from the intact layer, with any co-reactant apart. It's that of one of the better-held molecules, so a weaker one may go sooner, and the last ones later. A method that has no value for it is given r²SCAN+rVV10's in the fates. Those and the uptakes are a freshly dosed layer's, before any co-reactant. A star marks what is bound to the surface, and ·H a molecule or ligand that has taken up a hydrogen.", "rates": {"about": "Rates are by transition-state theory, from each named method's energies on r²SCAN+rVV10's structures, with a value for each temperature. The spread is the range of the methods' logarithms. rev-vdW-DF2 and optB88-vdW are close kin, so their agreement shows little. Gases are ideal, with their translation, rigid rotation, symmetry number and spin. Calculated vibrations are r²SCAN+rVV10's harmonic ones, of the whole molecule and of the surface's light atoms that it engages. A small imaginary one counts as real, and any under 50 cm⁻¹ is raised to that. Estimated vibrations come from a rule of ours, which turns a gas's rigid motions into soft vibrations and is fitted to calculated ones, so their prefactors are only typical ones. On 919 calculated states, most of them outside that fit, it misses the free energy's thermal part by 12% on average (about 13-fold in a rate at 280 °C), and by far more with bulky ligands, so it's shifted to match a like calculated state where there is one. For a bulky precursor that is bonded or reacting on an insulator's layer, that shift instead comes from fits of ours to how tightly its structure is held, made on about 4,000 calculated states. With each face left out in turn, they miss those states' thermal part by 5% on average (about threefold in a rate at 250 °C). They're less sure in the most crowded states, and at a top that is no saddle. On a conductor's layer the same fits are used, and are less sure, since they were made on insulators. They're corrected there by half of their mean miss on the clean face, for that precursor or else for others. Every site is taken to cover 0.2 nm², to match the calculated one, to ignore its neighbours and to trap each molecule that strikes it while it's empty. Desorption follows from that by detailed balance. “At once” marks a constant over kT/h, about 10¹³ s⁻¹, where this theory fails and no spread is given. A reaction's rate is how fast an unreacted site is converted for good, if that were its only reaction. A product can fall back until its by-product leaves, or until a further step uses it up, which is assumed to take a second. Only the time that a site spends unreacted is counted, so a rate can exceed that step's. A reaction with no barrier, whose product lies below the bound molecule, is taken straight from the gas, with no wait as that molecule, so its rate is an upper limit. A layer's group that leaves as a molecule counts as lost only once it's in the gas. An H atom that splits off an arriving molecule on a metal is assumed not to return. The rate includes the wait for a molecule, so it can't exceed the collisions, and methods that all reach that limit may still differ on the barrier. Tunnelling, other conformers and a weakly bound molecule's free gliding are left out, so the spread isn't the whole error. These are single steps on an ideal face, and not rates of growth.", "celsius": [150, 250, 350], "pressures_Pa": {"precursor": 10, "inhibitor": 100, "co-reactant": 100}}, "surfaces": {"Ru(0001)": {"is": "bare Ru(0001)", "work_function_eV": {"r²SCAN+rVV10": 5.15}}, "hydroxylated Si₃N₄": {"is": "β-Si₃N₄(0001) with 6.0 OH and 6.0 NH per nm²", "note": "The crystal's own narrow channels run straight through the slab, to its held back. Its lowest empty level lies at its back.", "slab's_band_edges_from_the_vacuum_eV": {"r²SCAN+rVV10": {"highest_filled": -6.61, "lowest_empty": -1.92}, "HSE06-D3(BJ)": {"highest_filled": -7.25, "lowest_empty": -2.17}}}}, "precursor_on_the_clean_surfaces": {"Ru(0001)": {"cell": "1.01 nm², 64 atoms before the gas, 3×3 k-points and 540 eV", "doubts": ["Some of these results are doubtful; see the notes after them."], "whole_molecule": {"held_by": "10 bonds between its C and the face's Ru, 3 bonds between its Ru and the face's Ru and 1 bond between its O and the face's Ru", "shortest_distances_Å": {"its C to the face's Ru": 2.0, "its Ru to the face's Ru": 2.66, "its O to the face's Ru": 2.19}, "its_most_stretched_bond": "Ru–C, by 61%", "bader_charge_of_the_bound_molecule_e": -1.39, "binding_energy_eV": {"r²SCAN+rVV10": -4.17, "rev-vdW-DF2": -3.54, "optB88-vdW": -3.2, "spread": "0.97 eV (23%)"}, "vibrations": "calculated", "desorption": {"log10_prefactor_per_second_at_250_C": 18.9, "log10_rate_constant_per_second": {"r²SCAN+rVV10": [-32.3, -22.5, -15.8], "rev-vdW-DF2": [-24.7, -16.3, -10.7], "optB88-vdW": [-20.7, -13.1, -8.0], "spread": [11.6, 9.4, 7.8]}}}, "fastest_reaction_by_r²SCAN+rVV10_at_250_C": {"equation": "Ru(tmm)(CO)₃ → C₇H₅O₃Ru* + H*, by C–H scission", "doubts": ["Its top is the highest structure on the lowest way through all that DFT's search calculated, and may be no true saddle.", "Some of these results are doubtful; see the notes after them."], "sort": "scission of one of its C–H bonds", "lengths_at_its_top_Å": {"C–H, parting": 1.57}, "bader_charge_of_the_gas's_atoms_at_its_end_e": -1.74, "barrier_eV": {"r²SCAN+rVV10": 0.26, "rev-vdW-DF2": 0.26, "optB88-vdW": 0.31, "spread": "0.05 eV (19%)"}, "top_eV": {"r²SCAN+rVV10": -3.91, "rev-vdW-DF2": -3.27, "optB88-vdW": -2.89, "spread": "1.02 eV (26%)"}, "reaction_energy_eV": {"r²SCAN+rVV10": -4.55, "rev-vdW-DF2": -3.88, "optB88-vdW": -3.49, "spread": "1.06 eV (23%)"}, "vibrations": "calculated", "log10_prefactor_per_second_at_250_C": 13.1, "notes_on_the_results": {"doubts": ["An approximate top stands in for its transition state, so its rate is rough."]}}, "log10_rate_of_the_fastest_reaction_per_site_per_second": {"r²SCAN+rVV10": [4.2, 4.2, 4.1], "rev-vdW-DF2": [4.2, 4.2, 4.1], "optB88-vdW": [4.2, 4.2, 4.1], "spread": [0.0, 0.0, 0.0]}, "other_reactions": [{"equation": "Ru(tmm)(CO)₃ → Ru(tmm)(CO)₂* + CO*", "doubts": ["Some of these results are doubtful; see the notes after them."], "r²SCAN+rVV10": {"reaction_energy_eV": -4.26}, "notes_on_the_results": {"doubts": ["At 250 °C its product mostly falls back.", "Its top has no imaginary vibration among the atoms that were moved, so it's very flat, or needs more of the face to move.", "Its reaction energy is that of a lower form of the product, to which no way was calculated."]}}], "notes_on_the_results": {"doubts": ["The bound molecule has a bond far longer than in the gas (Ru–C, by 61%), so it's only loosely called whole. Its binding, and the barriers that count from it, are those of a molecule that has already opened or partly come apart."]}}, "hydroxylated Si₃N₄": {"cell": "1.50 nm², 150 atoms before the gas, 1×1 k-points and 540 eV", "whole_molecule": {"held_by": "no bond or hydrogen bond, going by distances", "shortest_distances_Å": {"its O to the face's H": 2.45}, "bader_charge_of_the_bound_molecule_e": -0.01, "binding_energy_eV": {"r²SCAN+rVV10": -0.66, "rev-vdW-DF2": -0.5, "optB88-vdW": -0.7, "HSE06-D3(BJ)": -0.64, "ωB97M-V": -0.71, "spread": "0.21 eV (32%)"}, "vibrations": "calculated", "desorption": {"log10_prefactor_per_second_at_250_C": 17.3, "log10_rate_constant_per_second": {"r²SCAN+rVV10": [10.7, 12.0, 12.8], "rev-vdW-DF2": [12.6, "at once", "at once"], "optB88-vdW": [10.2, 11.6, 12.5], "HSE06-D3(BJ)": [11.0, 12.2, 13.0], "ωB97M-V": [10.2, 11.6, 12.5], "spread": [2.4, null, null]}}}, "fastest_reaction_by_r²SCAN+rVV10_at_250_C": {"equation": "O–H* + Ru(tmm)(CO)₃ → O–Ru(CO)₃(tmm·H)*", "doubts": ["Some of these results are doubtful; see the notes after them."], "sort": "addition of the face's O–H to its tmm ligand and its Ru", "lengths_at_its_top_Å": {"O–H, parting": 1.52, "H–C, forming": 1.27, "Ru–O, forming": 3.11}, "bader_charge_of_the_gas's_atoms_at_its_end_e": 0.7, "barrier_eV": {"r²SCAN+rVV10": 1.5, "rev-vdW-DF2": 1.36, "optB88-vdW": 1.38, "HSE06-D3(BJ)": 1.45, "ωB97M-V": 1.54, "spread": "0.18 eV (12%)"}, "top_eV": {"r²SCAN+rVV10": 0.84, "rev-vdW-DF2": 0.86, "optB88-vdW": 0.68, "HSE06-D3(BJ)": 0.82, "ωB97M-V": 0.83, "spread": "0.18 eV (21%)"}, "reaction_energy_eV": {"r²SCAN+rVV10": -0.9, "rev-vdW-DF2": -0.72, "optB88-vdW": -1.0, "HSE06-D3(BJ)": -0.86, "ωB97M-V": -0.98, "spread": "0.28 eV (31%)"}, "vibrations": "calculated", "log10_prefactor_per_second_at_250_C": 12.6, "notes_on_the_results": {"doubts": ["A path with a saddle 0.35 eV lower was passed over, for its poorer product or its other stages.", "Its reaction energy is that of a lower form of the product, to which no way was calculated."]}}, "log10_rate_of_the_fastest_reaction_per_site_per_second": {"r²SCAN+rVV10": [-10.5, -8.6, -7.7], "rev-vdW-DF2": [-10.7, -8.8, -9.0], "optB88-vdW": [-8.6, -7.1, -6.7], "HSE06-D3(BJ)": [-10.2, -8.4, -7.9], "ωB97M-V": [-10.3, -8.5, -7.4], "spread": [2.1, 1.7, 2.3]}, "other_reactions": [{"equation": "Ru(tmm)(CO)₃ → Ru(tmm)(CO)₂* + CO", "r²SCAN+rVV10": {"reaction_energy_with_the_by_product_in_the_gas_eV": 0.86}}]}}, "inhibitor_on_the_clean_surfaces": {"Ru(0001)": {"cell": "1.01 nm², 64 atoms before the gas, 3×3 k-points and 540 eV", "whole_molecule": {"held_by": "2 bonds between its O and the face's Ru", "shortest_distances_Å": {"its O to the face's Ru": 2.26}, "bader_charge_of_the_bound_molecule_e": -0.05, "binding_energy_eV": {"r²SCAN+rVV10": -1.86, "rev-vdW-DF2": -1.43, "optB88-vdW": -1.58, "spread": "0.43 eV (23%)"}, "vibrations": "calculated", "desorption": {"log10_prefactor_per_second_at_250_C": 20.2, "log10_rate_constant_per_second": {"r²SCAN+rVV10": [-1.2, 2.9, 5.6], "rev-vdW-DF2": [3.9, 7.0, 9.1], "optB88-vdW": [2.1, 5.6, 7.9], "spread": [5.1, 4.1, 3.5]}}}, "fastest_reaction_by_r²SCAN+rVV10_at_250_C": {"equation": "Si(nPr)(OMe)₃ → C₆H₁₅O₃Si* + H*, by C–H scission", "doubts": ["Some of these results are doubtful; see the notes after them."], "sort": "scission of one of its C–H bonds", "lengths_at_its_top_Å": {"C–H, parting": 1.5}, "bader_charge_of_the_gas's_atoms_at_its_end_e": -0.64, "barrier_eV": {"r²SCAN+rVV10": 0.45, "rev-vdW-DF2": 0.5, "optB88-vdW": 0.65, "spread": "0.20 eV (44%)"}, "top_eV": {"r²SCAN+rVV10": -1.41, "rev-vdW-DF2": -0.93, "optB88-vdW": -0.93, "spread": "0.48 eV (34%)"}, "reaction_energy_eV": {"r²SCAN+rVV10": -2.33, "rev-vdW-DF2": -1.81, "optB88-vdW": -1.79, "spread": "0.54 eV (23%)"}, "vibrations": "calculated and estimated", "log10_prefactor_per_second_at_250_C": 11.0, "notes_on_the_results": {"doubts": ["By r²SCAN+rVV10 at 250 °C its H could return within a second, so its rate holds only if that H is carried off.", "Its reaction energy is that of a lower form of the product, to which no way was calculated."]}}, "other_reactions": [{"equation": "Si(nPr)(OMe)₃ → Si(nPr)(OMe)₂* + OMe*", "doubts": ["Some of these results are doubtful; see the notes after them."], "r²SCAN+rVV10": {"reaction_energy_eV": -2.34}, "notes_on_the_results": {"doubts": ["At 250 °C its product mostly falls back.", "Its reaction energy is that of a lower form of the product, to which no way was calculated."]}}]}, "hydroxylated Si₃N₄": {"cell": "1.50 nm², 150 atoms before the gas, 1×1 k-points and 540 eV", "whole_molecule": {"held_by": "2 hydrogen bonds between its O and the face's H", "shortest_distances_Å": {"its O to the face's H": 1.72}, "bader_charge_of_the_bound_molecule_e": 0.06, "binding_energy_eV": {"r²SCAN+rVV10": -1.06, "rev-vdW-DF2": -0.94, "optB88-vdW": -1.23, "HSE06-D3(BJ)": -1.05, "ωB97M-V": -1.13, "spread": "0.29 eV (27%)"}, "vibrations": "calculated", "desorption": {"log10_prefactor_per_second_at_250_C": 19.4, "log10_rate_constant_per_second": {"r²SCAN+rVV10": [8.0, 10.2, 11.7], "rev-vdW-DF2": [9.5, 11.4, 12.7], "optB88-vdW": [6.1, 8.7, 10.4], "HSE06-D3(BJ)": [8.2, 10.4, 11.8], "ωB97M-V": [7.2, 9.6, 11.2], "spread": [3.4, 2.7, 2.3]}}}, "fastest_reaction_by_r²SCAN+rVV10_at_250_C": {"equation": "O–H* + Si(nPr)(OMe)₃ → O–Si(nPr)(OMe)₂* + MeOH", "doubts": ["Some of these results are doubtful; see the notes after them."], "sort": "exchange of its OMe with the face's O–H", "lengths_at_its_top_Å": {"O–H, parting": 1.39, "Si–O, parting": 1.77, "H–O, forming": 1.07, "Si–O, forming": 2.12}, "barrier_eV": {"r²SCAN+rVV10": 1.2, "rev-vdW-DF2": 1.16, "optB88-vdW": 1.21, "HSE06-D3(BJ)": 1.21, "ωB97M-V": 1.23, "spread": "0.07 eV (6%)"}, "top_eV": {"r²SCAN+rVV10": 0.13, "rev-vdW-DF2": 0.22, "optB88-vdW": -0.01, "HSE06-D3(BJ)": 0.17, "ωB97M-V": 0.11, "spread": "0.23 eV (177%)"}, "reaction_energy_with_the_by_product_in_the_gas_eV": {"r²SCAN+rVV10": -0.72, "rev-vdW-DF2": -0.63, "optB88-vdW": -0.84, "HSE06-D3(BJ)": -0.83, "ωB97M-V": -0.82, "spread": "0.21 eV (29%)"}, "the_same_with_the_product_settled_to_a_lower_form_which_the_rates_do_not_use_eV": {"r²SCAN+rVV10": -0.86, "rev-vdW-DF2": -0.72, "optB88-vdW": -0.97, "HSE06-D3(BJ)": -0.93, "ωB97M-V": -0.99, "spread": "0.27 eV (31%)"}, "desorption_barrier_of_the_by_product_eV": {"r²SCAN+rVV10": 0.62, "rev-vdW-DF2": 0.52, "optB88-vdW": 0.63, "HSE06-D3(BJ)": 0.52, "ωB97M-V": 0.62, "spread": "0.11 eV (18%)"}, "vibrations": "calculated", "log10_prefactor_per_second_at_250_C": 11.6, "notes_on_the_results": {"doubts": ["Another proposed path, which might be lower, came to nothing in DFT."]}}, "other_reactions": [{"equation": "N–H* + Si(nPr)(OMe)₃ → N–Si(nPr)(OMe)₂* + MeOH", "no_result": "DFT followed it, but its top, its product or its rate was unsound, so its values are left out. As calculated it wasn't clearly faster than those that are given, though it might be."}]}}, "inhibitor_layers": {"Ru(0001)": {"form": "a layer of SiC₆H₁₅O₃ from Si(nPr)(OMe)₃, held by C–Ru and O–Ru bonds (Si(nPr)(OMe)₃ → SiC₆H₁₅O₃* + ½ H₂)", "molecules_in_the_cell": 3, "molecules_per_nm2": 1.9, "height_Å": 6.3, "bonds_to_the_face": {"C–Ru": {"for_each_molecule": 1.0, "mean_Å": 2.18}, "O–Ru": {"for_each_molecule": 2.0, "mean_Å": 2.29}}, "share_of_the_face_hidden_from_above": 0.91, "widest_opening_from_above_Å": 1.5, "widest_opening_with_one_missing_Å": 5.5, "energy_of_adding_the_first_eV": {"r²SCAN+rVV10": -1.76, "rev-vdW-DF2": -1.34, "optB88-vdW": -1.39, "spread": "0.42 eV (24%)"}, "loss_by_heat": {"equation": "C₆H₁₅O₃Si* → C₆H₁₄O₃Si + H*", "doubts": ["Some of these results are doubtful; see the notes after them."], "top_eV": {"r²SCAN+rVV10": 0.68, "rev-vdW-DF2": 0.66, "optB88-vdW": 0.75, "spread": "0.09 eV (13%)"}, "note": "In r²SCAN+rVV10 its top is crossed far faster than this, and the rate is set by the escape of what leaves.", "reaction_energy_with_the_by_product_adsorbed_eV": {"r²SCAN+rVV10": -0.1, "rev-vdW-DF2": -0.06, "optB88-vdW": 0.03, "spread": "0.13 eV (130%)"}, "reaction_energy_with_the_by_product_in_the_gas_eV": {"r²SCAN+rVV10": 2.07, "rev-vdW-DF2": 1.68, "optB88-vdW": 1.92, "spread": "0.39 eV (19%)"}, "vibrations": "calculated", "log10_rate_per_molecule_per_second": {"r²SCAN+rVV10": [-3.8, 1.1, 4.4], "rev-vdW-DF2": [1.3, 5.2, 7.8], "optB88-vdW": [-0.5, 3.7, 6.5], "spread": [5.1, 4.1, 3.4]}, "notes_on_the_results": {"doubts": ["The layer is crowded, in that its weakest molecule gains 0.7 eV less than a lone one in r²SCAN+rVV10. Any one molecule's loss can relieve that, so a fast loss may only thin the layer.", "Its molecules also rest on the face by a fully bonded N, O or S. Scissions at that atom weren't searched, so the layer may go far sooner than this."]}}}, "hydroxylated Si₃N₄": {"form": "a layer of SiC₅H₁₃O₂ from Si(nPr)(OMe)₃, held by Si–O bonds, in place of some of the face's H (Si(nPr)(OMe)₃ + H* → SiC₅H₁₃O₂* + CH₄O)", "molecules_in_the_cell": 3, "molecules_per_nm2": 2.0, "height_Å": 4.2, "bonds_to_the_face": {"Si–O": {"for_each_molecule": 1.0, "mean_Å": 1.62}}, "hydrogen_bonds": {"the face's N–H to its O": {"for_each_molecule": 0.7, "mean_Å": 2.17}, "the face's O–H to its O": {"for_each_molecule": 0.7, "mean_Å": 1.97}}, "share_of_the_face_hidden_from_above": 0.93, "widest_opening_from_above_Å": 1.1, "widest_opening_with_one_missing_Å": 5.3, "face's_protons_left_in_the_cell": {"N–H": 9, "O–H": 6}, "energy_of_adding_the_first_eV": {"r²SCAN+rVV10": -0.86, "rev-vdW-DF2": -0.72, "optB88-vdW": -0.98, "HSE06-D3(BJ)": -0.93, "ωB97M-V": -0.99, "spread": "0.27 eV (31%)"}, "notes_on_the_results": {"doubts": ["By r²SCAN+rVV10 this form wouldn't be taken up in 100 s at 100 Pa and then stay for a second, between 100 and 300 °C, so the layer may not form."]}}}, "precursor_on_a_full_layer": {"Ru(0001)": {"note": "These take the layer as given, though r²SCAN+rVV10 doesn't show it to stay at 250 or 350 °C.", "cell": "1.57 nm², with 175 atoms in the slab and its layer, 2×2 k-points and a cutoff of 540 eV", "whole_molecule": {"held_by": "no bond or hydrogen bond, going by distances", "shortest_distances_Å": {"its O to an inhibitor's H": 2.47}, "height_of_its_Ru_above_the_undisturbed_layer's_highest_heavy_atom_Å": 1.6, "bader_charge_of_the_bound_molecule_e": -0.02, "binding_energy_eV": {"r²SCAN+rVV10": -0.55, "rev-vdW-DF2": -0.41, "optB88-vdW": -0.65, "spread": "0.24 eV (44%)"}, "vibrations": "estimated", "desorption": {"log10_rate_constant_per_second": {"r²SCAN+rVV10": [12.3, "at once", "at once"], "rev-vdW-DF2": ["at once", "at once", "at once"], "optB88-vdW": [11.1, 12.4, "at once"]}}}, "fastest_reaction_by_r²SCAN+rVV10_at_250_C": {"equation": "Ru(tmm)(CO)₃ → C₇H₅O₃Ru* + H*, by C–H scission", "doubts": ["Some of these results are doubtful; see the notes after them."], "sort": "scission of one of its C–H bonds", "lengths_at_its_top_Å": {"C–H, parting": 1.68}, "barrier_eV": {"r²SCAN+rVV10": 0.69, "rev-vdW-DF2": 0.84, "optB88-vdW": 0.92, "spread": "0.23 eV (33%)"}, "top_eV": {"r²SCAN+rVV10": 0.14, "rev-vdW-DF2": 0.43, "optB88-vdW": 0.27, "spread": "0.29 eV (207%)"}, "reaction_energy_eV": {"r²SCAN+rVV10": -0.56, "rev-vdW-DF2": -0.14, "optB88-vdW": -0.25, "spread": "0.42 eV (75%)"}, "vibrations": "estimated", "log10_prefactor_per_second_at_250_C": 11.7, "notes_on_the_results": {"doubts": ["By r²SCAN+rVV10 at 250 °C its H could return within a second, so its rate holds only if that H is carried off.", "Its saddle wasn't followed down to the reactants and the products.", "The search moved inhibitors by up to 2.9 Å across the face, and the energies include that. No barrier to those moves was calculated, so the layer may block more than this shows."]}}, "log10_rate_of_the_fastest_reaction_per_site_per_second": {"r²SCAN+rVV10": [-2.0, -2.0, -2.0], "rev-vdW-DF2": [-5.4, -4.8, -4.3], "optB88-vdW": [-3.6, -3.3, -3.0], "spread": [3.4, 2.8, 2.3]}, "other_reactions": [{"equation": "[C₆H₁₅O₃Si]* + Ru(tmm)(CO)₃ → [C₆H₁₅O₃Si]Ru(tmm)(CO)₂* + CO, where the inhibitor's group is in square brackets", "doubts": ["Some of these results are doubtful; see the notes after them."], "r²SCAN+rVV10": {"top_eV": 1.41, "reaction_energy_with_the_by_product_in_the_gas_eV": 1.16}, "notes_on_the_results": {"doubts": ["Its saddle wasn't followed down to the reactants and the products."]}}]}, "hydroxylated Si₃N₄": "It wasn't calculated, since this layer isn't shown to stay at any of these temperatures, by any of the methods."}, "precursor_on_a_layer_with_one_molecule_missing": {"Ru(0001)": {"note": "These take the layer as given, though r²SCAN+rVV10 doesn't show it to stay at 250 or 350 °C.", "cell": "1.57 nm², with 150 atoms in the slab and its layer, 2×2 k-points and a cutoff of 540 eV", "not_searched": ["No further reaction was searched, since in the learned potential the precursor reacts freely with the face itself."], "whole_molecule": {"held_by": "bonding of its C to the face's Ru", "shortest_distances_Å": {"its C to the face's Ru": 2.32}, "height_of_its_Ru_above_the_undisturbed_layer's_highest_heavy_atom_Å": -1.1, "bader_charge_of_the_bound_molecule_e": -0.32, "binding_energy_eV": {"r²SCAN+rVV10": -1.09, "rev-vdW-DF2": -0.81, "optB88-vdW": -0.91, "spread": "0.28 eV (26%)"}, "vibrations": "estimated", "desorption": {"log10_prefactor_per_second_at_250_C": 17.6, "log10_rate_constant_per_second": {"r²SCAN+rVV10": [4.9, 7.3, 9.0], "rev-vdW-DF2": [8.1, 10.0, 11.2], "optB88-vdW": [6.9, 9.0, 10.4], "spread": [3.2, 2.7, 2.2]}}}, "fastest_reaction_by_r²SCAN+rVV10_at_250_C": {"equation": "Ru(tmm)(CO)₃ → Ru(tmm)(CO)₂* + CO*", "doubts": ["Some of these results are doubtful; see the notes after them."], "sort": "scission of its Ru–CO bond", "lengths_at_its_top_Å": {"Ru–C, parting": 2.12}, "barrier_eV": "Its top lies below the bound state that is given.", "top_eV": {"r²SCAN+rVV10": -4.03, "rev-vdW-DF2": -3.37, "optB88-vdW": -3.31, "spread": "0.72 eV (18%)"}, "reaction_energy_eV": {"r²SCAN+rVV10": -4.15, "rev-vdW-DF2": -3.49, "optB88-vdW": -3.43, "spread": "0.72 eV (17%)"}, "vibrations": "estimated", "notes_on_the_results": {"doubts": ["Other bonds changed too, or an inhibitor was pushed up, and the energies include that."]}}, "log10_rate_of_the_fastest_reaction_per_site_per_second": {"r²SCAN+rVV10": [4.2, 4.2, 4.1], "rev-vdW-DF2": [4.2, 4.2, 4.1], "optB88-vdW": [4.2, 4.2, 4.1], "spread": [0.0, 0.0, 0.0]}, "other_reactions": [{"equation": "Ru(tmm)(CO)₃ → its products* (Ru–C parted)", "doubts": ["Some of these results are doubtful; see the notes after them."], "r²SCAN+rVV10": {"reaction_energy_eV": -4.3}, "notes_on_the_results": {"doubts": ["No barrier was found.", "That nothing hinders its way from the gas is the learned potential's finding alone."]}}]}, "hydroxylated Si₃N₄": "It wasn't calculated, since this layer isn't shown to stay at any of these temperatures, by any of the methods."}, "comparison": {"about": "These are calculated steps on ideal slabs, and no forecast of whether or where a film grows, even where the methods agree. A rule that we built on such steps called 22 of 50 published cases of selective deposition rightly (44%), where always saying “no selectivity” gets 25. What follows comes from the same states as the rates above. The precursor's uptake is how often an empty site gains it for at least a second. Where the bound molecule stays that long, every collision is assumed to count, less any that a calculated saddle before that state turns back. Otherwise it's the collisions times the chance of its likeliest reaction that leaves its central atom there. It has a range where a product can fall back or carry that atom off, or where the whole molecule, if it ignored its neighbours, would fill most sites but leaves within a second, as the further step that uses that state up takes a second or no time. Where r²SCAN+rVV10 has a by-product leave within that second, its calculated exit is the further step, and gives no range. By our own criterion the inhibitor stays where a lone molecule takes the layer's form within 100 s at 100 Pa, and then can't return to the gas within a second. A form that loses an H to a metal, or an acidic one to a bare metallic nitride's N or a metal's adsorbed O (whose hop to the metal is assumed), stays instead unless it's over 0.2 eV uphill in free energy, with that H adsorbed or gone as H₂ at 0.1 Pa, and always where we lack the H's energy. The layer is then taken to be complete, unless heat removes one of its molecules, or takes one over the top of a scission on a metal (other than a β hydrogen's), within a second, which may only thin it, and the precursor then has no rate. Nor has it where a form that wouldn't last crosses such a top, or loses one of two fragments other than H, sooner than it returns to the gas. Otherwise, where no form stays the surface is taken to be clean, though a few molecules may still break there, and where only another form does, whose layer wasn't calculated, the precursor has no rate. A layer is full by our own cut-off on what a further molecule gains, and a missing molecule's site is as it was before the inhibitor came. Further bonds, cross-links and reactions of a molecule's leftover ligands are left out, and only a few sorts of loss were searched. A form that has given off a by-product is assumed not to return, though on a hydroxylated oxide it might, by taking a neighbouring OH's proton.", "the_inhibitor's_fate": {"Ru(0001)": {"note": "These leave out a possible way of decomposing, which wasn't searched.", "r²SCAN+rVV10": ["stays but loses a further H", "thins or decomposes", "thins or decomposes"], "rev-vdW-DF2": ["thins or decomposes", "thins or decomposes", "thins or decomposes"], "optB88-vdW": ["stays but loses a further H", "thins or decomposes", "thins or decomposes"]}, "hydroxylated Si₃N₄": {"r²SCAN+rVV10": ["reacts too slowly to stay", "reacts too slowly to stay", "reacts too slowly to stay"], "rev-vdW-DF2": ["reacts too slowly to stay", "reacts too slowly to stay", "reacts too slowly to stay"], "optB88-vdW": ["reacts too slowly to stay", "reacts too slowly to stay", "reacts too slowly to stay"], "HSE06-D3(BJ)": ["reacts too slowly to stay", "reacts too slowly to stay", "reacts too slowly to stay"], "ωB97M-V": ["reacts too slowly to stay", "reacts too slowly to stay", "reacts too slowly to stay"]}}, "log10_of_the_precursor's_uptake_on_Ru(0001)_over_that_on_hydroxylated Si₃N₄": {"without the inhibitor": {"r²SCAN+rVV10": [14.7, 12.8, 11.8], "rev-vdW-DF2": [14.9, 13.0, "11.6 to 13.1"], "optB88-vdW": [12.8, 11.3, 10.9], "spread": [2.1, 1.7, 2.2]}}, "at_250_C": {"the inhibitor": "By r²SCAN+rVV10, on Ru(0001) the inhibitor thins or decomposes, and on hydroxylated Si₃N₄ it reacts too slowly to stay. On Ru(0001) heat removes a better-held molecule of the layer in about 10^-1 s (C₆H₁₅O₃Si* → C₆H₁₄O₃Si + H*, +2.1 eV), which may only thin it, as it's crowded. What that leaves can differ from the calculated gap. On hydroxylated Si₃N₄ the inhibitor would react in about 10^4.4 s, so a longer dose or a slightly lower barrier would leave some of it.", "without the inhibitor": "By r²SCAN+rVV10, on Ru(0001) the precursor binds by 4.2 eV and stays, and is assumed to be taken up at every collision, which is an upper limit, as any barrier on its way in is left out. On Ru(0001) its bound state already has a bond far longer than in the gas, and so is partly reacted. On hydroxylated Si₃N₄ the precursor is taken up by reacting (O–H* + Ru(tmm)(CO)₃ → O–Ru(CO)₃(tmm·H)*), at about 10^-9 s⁻¹. On hydroxylated Si₃N₄ that reaction may have an easier way than the one that is given, so the rate may be too low. Its calculated uptake is at least tenfold faster on Ru(0001) by all 3 methods."}}, "run_times": {"about": "Measured hours of all the calculations that this pair draws on, most of which other records share. A card is a GPU.", "programs": ["dft", "dft", "PET-MAD-S 1.6.0", "simple-dftd3 1.7"], "r²SCAN+rVV10": {"core_hours": 2043.38, "card_hours": 1.62}, "rev-vdW-DF2": {"core_hours": 249.54}, "optB88-vdW": {"core_hours": 298.85}, "HSE06-D3(BJ)": {"core_hours": 6.06, "card_hours": 0.15}, "ωB97M-V": {"core_hours": 17.97, "card_hours": 0.28}, "searches, and other runs": {"core_hours": 637.63, "card_hours": 0.34}}}